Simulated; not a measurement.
{"formula": "MgTi2Co2", "space_group": "P4/mbm", "property": "magnetocrystalline anisotropy and orbital moments", "method": {"name": "r²SCAN with spin–orbit coupling, in the projected form, by second variation, summed by tetrahedra", "program": "dft", "known_error": "On 20 ferromagnetic metals in our tests, given their measured structures and orders, it had the measured easy direction for 16 and the anisotropy constant within a factor of two for 10, but another order can reverse its sign. r²SCAN has no unique form for spins that can tilt. On 60 random magnets with small cells, in the DFT code but with smearing, older PAW data and coarser k-meshes, the spin–orbit part in its multicollinear form, which we trust less, differed from the projected form's by a median of 21%, and had the other sign for 6. In the projected form, second variation came within 10% of self-consistent runs for 56 of the 58 of those that had both."}, "notes": ["In the calculated order, spins are parallel out to 2.76 Å, and opposed in all of the Co–Co pairs at 2.86 Å and in half at 3.88 Å. The real crystal's pattern can be another.", "The anisotropy is for 0 K, and includes the dipolar energy. We haven't tested the orbital moments against measurements.", "The remaining notes are on the crystal's structure and ground state.", "r²SCAN puts the magnetic metals Cr, Fe and Co too low in energy beside many of their compounds, so one that has been made can seem unstable, most of all where that element is among its competing phases."], "caution": "The crystal's structure or ground state is in some doubt; see the notes after the results.", "structure": {"cell": {"a": 7.088, "c": 2.86}, "sites": [["Mg", "2a", 0, 0, 0], ["Ti", "4h", 0.1531, 0.6531, 0.5], ["Co", "4g", 0.3622, 0.8622, 0]], "relaxed_in": "r²SCAN", "starting_structure": "a calculated one from the Alexandria database"}, "values": {"anisotropy_constant_MJ_per_m3": 0.21, "anisotropy_energy_meV_per_magnetic_atom": 0.046, "easy_axis": "c", "hard_axis": "[110]", "direction_is_clear_of_the_k_point_error": true, "orbital_moments_μB": {"spins along c": {"Co": 0.033}, "spins along [1 −1 0]": {"Co": 0.031}}}, "ground_state": {"method": "r²SCAN", "program": "dft", "energy_above_hull_meV_per_atom": 184, "magnetic_order": "antiferromagnetic"}, "notes_on_the_results": {"notes": ["Spin–orbit coupling is added to the collinear state by second variation. In r²SCAN the spin moments within atomic spheres are Co ±0.73 μB.", "The easiest direction is c. Spins along [1 −1 0] cost 0.046 meV per magnetic atom more, and along [110], the hardest, 0.049. The barrier between the first two is K = 0.205 MJ/m³, to within about 0.019 from the k-points and how they are summed. The order has less symmetry than the crystal, and these directions are for one of its domains.", "In meV per magnetic atom, the energy along [1 −1 0] less that along c is made of +0.0398 from spin–orbit coupling in second variation with smearing, +0.0086 from removing the smearing and −0.0024 from the dipolar fields between the atoms (without a sample's shape). Half the change in each element's spin–orbit energy is Mg −0.0004, Ti +0.0070, Co +0.0321. That splits what two elements cause together equally between them, and would add up to the first part if second order were exact.", "Orbital moments are means over a site's atoms, projected on orthogonalised (Löwdin) atomic orbitals, in second variation, and positive where parallel to the atom's spin.", "The dipolar part is summed over the spin density of the run without spin–orbit coupling. It leaves out each atom's field on itself, taking an atom to be all the points that lie nearest to it.", "In its projected form, r²SCAN sees the spin density only along the direction that is being tested, so a tilt of the spins away from that direction has no exchange field.", "The finest k-mesh has 1,152 points. The directions' energies are summed on it by tetrahedra, which have no smearing but converge more slowly with the k-mesh. The density, the spin and orbital moments and the elements' shares have a Gaussian smearing of 0.1 eV. The PAW data and the cutoff, of 561 eV, are the defaults of the DFT code.", "The remaining notes are on the crystal's structure and ground state.", "DFT often gives a metal weak moments that the real one lacks, so this one's may not be real."]}, "run_times": {"this_property": ["r²SCAN single point (20 atoms, 144 k-points, spin-polarised): 73 s on 8 vCPUs (Intel Xeon).", "NumPy and SciPy, dipolar sum over the spin density: 13 s on 8 vCPUs (Intel Xeon).", "r²SCAN single point with force-theorem magnetic anisotropy, continued from the converged state (20 atoms, 144 k-points, 1,152-point k-mesh for the non-self-consistent bands, spin-polarised): 11 min on 8 vCPUs (Intel Xeon).", "Together these used 97 vCPU-minutes."]}}